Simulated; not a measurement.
{"formula": "BaWO4", "space_group": "I4_1/a", "property": "the gap and the moments in a hybrid functional", "method": {"name": "a hybrid functional, starting from the crystal as relaxed in r²SCAN", "program": "dft", "settings": {"hybrid": "r2SCANh"}, "run_in": "r²SCANh", "as_run": ["The DFT code calculated the crystal as relaxed in r²SCAN, with no atom moved, in r²SCANh, which has 10% exact exchange at every range, with the rest of exchange and correlation from r²SCAN."], "in_general": "Bands and any moments are made self-consistent in the hybrid from the ground state's magnetic order, with atoms held and without spin–orbit coupling. The less a crystal screens, the more exact exchange it needs. In our tests against 125 nonmagnetic solids' measured gaps, HSE06 was mostly nearer where PBE0 gave under 5 eV, which averaged 0.5 too wide. PBE0 was nearer above. Beyond 6.5 eV both fell short. The DFT code gives the levels and the moments, and our own scripts find the band edges among them."}, "notes": ["The DFT code calculated the crystal as relaxed in r²SCAN, with no atom moved, in r²SCANh, which has 10% exact exchange at every range, with the rest of exchange and correlation from r²SCAN."], "values": {"band_gap_by_r²SCANh_in_eV": 6.11}, "structure": {"origin_choice": 2, "cell": {"a": 5.644, "c": 12.687}, "sites": [["Ba", "4a", 0, 0.25, 0.125], ["W", "4b", 0, 0.25, 0.625], ["O", "16f", 0.125, 0.0196, 0.7036]], "relaxed_in": "r²SCAN", "starting_structure": "a calculated one from the Materials Project"}, "notes_on_the_results": {"notes": ["Band gap (r²SCANh): 6.11 eV, indirect, from Γ to the zone-boundary point k = (0, 0, 1). The least direct gap is 6.15 eV, at Γ. r²SCAN's own gap is 5.25 eV, and its least direct gap is 5.29 eV. Here k is in the reciprocal axes of the conventional cell."]}, "run_times": {"this_calculation": ["r²SCANh single point with band energies (12 atoms, 32 k-points, bands at 5 k-points): 57 s on 16 vCPUs (AMD EPYC)."]}}